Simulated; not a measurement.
{"formula": "SrSc2Zn9", "space_group": "R-3m", "property": "optical response and colour of a metal", "method": {"name": "r²SCAN", "program": "dft", "known_error": "In our tests on 21 metals, its reflectance near 633 nm missed the measured one by 4 percentage points in the median, but by 19 to 28 in copper, TiN and AuAl₂, and in an earlier test by 38 in VN."}, "notes": ["The spectrum is that of independent particles, without local fields or spin–orbit coupling. The free electrons' damping isn't calculated, but taken as 0.1 eV. The transitions between bands are smeared by 0.1 eV, and their lifetimes, which would smooth peaks and dips, are left out.", "A reflectance is a flat surface's at normal incidence, and the colour is that of its mirror reflection in daylight. They and ε are means over polarisations. The film is free-standing and has that mean ε, and the sunlight is AM1.5G. The sphere is far smaller than the wavelength, and a value for a range is a mean over photon energy. The dip is the lowest clear local minimum from 390 to 750 nm, and its place is only rough.", "The lowest plasmon is taken as the first energy at which ε₁ rises through zero with an ε₂ under 2, or under 5 if that zero is sharp. The strongest peak of energy loss can lie far higher. Over 8 eV ε₁ often grazes zero, so the plasmon can be many eV wide, and another zero could have counted. Its energy hasn't been tested against measurement."], "structure": {"cell": {"a": 5.349, "c": 25.089}, "sites": [["Sr", "3a", 0, 0, 0], ["Sc", "6c", 0, 0, 0.1464], ["Zn", "3b", 0, 0, 0.5], ["Zn", "6c", 0, 0, 0.3354], ["Zn", "18h", 0.1625, 0.8375, 0.2474]], "relaxed_in": "r²SCAN", "starting_structure": "a calculated one from the Alexandria database"}, "values": {"unscreened_plasma_energy_of_free_electrons_eV": 4.23, "least_unscreened_plasma_energy_over_polarisations_eV": 3.82, "polarisation_of_plasmon_and_onset": "across c", "lowest_plasmon_eV": 12.04, "interband_onset_eV": null, "reflectance_percent": {"450 nm": 45, "550 nm": 45, "633 nm": 52, "650 nm": 56}, "permittivity_at_633_nm": {"ε1": -4.3, "ε2": 9.3}, "dip_in_reflectance": {"wavelength_nm": 570, "reflectance_percent": 44}, "interband_ε2": {"0.5 eV": 102, "0.75 eV": 65, "1 eV": 40, "1.25 eV": 27, "1.5 eV": 18, "2 eV": 9.1, "3 eV": 15, "5 eV": 6.7}, "plasmonic_quality_−ε1/ε2_at_633_nm": 0.46, "colour_CIELAB": {"L*": 73, "a*": 2, "b*": 0, "C*": 2}, "sunlight_absorbed_by_an_opaque_piece_percent": 36, "daylight_through_a_10_nm_film_percent": 37, "width_of_hyperbolic_range_eV": 0.0, "absorption_of_a_small_sphere_in_water_um2_per_um3": {"400 to 700 nm": 19, "700 to 1350 nm": 4.9}, "mean_interband_ε2_from_800_to_2500_nm": 46}, "ground_state": {"method": "r²SCAN", "program": "dft", "energy_above_hull_meV_per_atom": 28, "magnetic_order": "none"}, "notes_on_the_results": {"notes": ["The free electrons' plasma energy is 4.23 eV (4.4 across c and 3.8 along c). The plasmon is given for light polarised across c, where the crystal conducts best. That polarisation's ε₁ first rises through zero at 2.05 eV, but with an ε₂ of 8.9 that is too damped to count as a plasmon. The lowest zero that is sharp, or has little loss, is the plasmon at 12.04 eV.", "Up to 8 eV, the mean ε₂ of the transitions between bands has a local peak of 16 at 3.4 eV. For light polarised across c, the ε₂ of the transitions between bands is already over 1 at 0.3 eV, the lowest energy that is looked at, so no onset is given. A clear window, in which it stays under 1 just above the plasmon, is looked for only where the plasmon lies under 5 eV.", "At 633 nm, by axis, ε is −2.2 + 8.6i across c and −8.6 + 11i along c. Depending on the polarisation, it reflects 46% across c and 64% along c, a contrast of 18 points.", "Between 0.5 and 5 eV, a small sphere of it in water absorbs with its most prominent peak at 1.97 eV, where its cross-section for each volume is 21 μm² per μm³ and ε is −1.9 + 8.6i for the polarisation that absorbs most. By 5 eV that cross-section has risen further, to 80. The sphere's plasmon needs ε₁ near −3.5 and a small ε₂.", "From 2.05 eV to 2.72 eV, ε₁ is negative for one polarisation and positive for another, and that is the widest of several such stretches. But to count as hyperbolic it has to be larger in size than ε₂ in both, and no such range is 0.05 eV wide. Within that stretch it comes nearest at 2.24 eV, where ε is 3.3 + 12i across c and −3.2 + 12i along c."]}, "run_times": {"this_property": ["r²SCAN single point with independent-particle optics (12 atoms, 320 k-points, 150 bands, k·p interpolation between the k-points): 96 s on 4 vCPUs (AMD EPYC)."]}}